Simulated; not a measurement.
{"material": "amorphous Si₅₀B₃₅P₁₅ oxide", "nominal_atomic_percent": {"B": 12.07, "O": 65.52, "P": 5.17, "Si": 17.24}, "how_its_cells_were_made": "The learned potential PET-MAD-S 1.6 cooled 6 melts of about 100 atoms (starting temperature 4200 to 4500 K) at 120 K/ps, with its pressure corrected to DFT's, to 45% of their starting temperature, and then to 300 K in a few ps. VASP, in r²SCAN+rVV10 without spin, then relaxed each glass's atoms and volume at 0 K. Springs kept the hot anions from pairing. So fast a quench leaves more disorder than a real glass has, and the composition may really crystallise or unmix.", "cell": "Number 2 of 6. One cell's values scatter about the glass's.", "atoms_in_the_cell": {"B": 12, "O": 67, "P": 6, "Si": 17}, "structure": {"method": "A learned potential's quench, last relaxed in r²SCAN+rVV10 by our DFT code.", "cubic_cell_side_angstrom": 11.15, "positions_angstrom": {"B": [[4.37, 4.27, 8.87], [7.61, 1.08, 0.44], [4.87, 1.6, 3.47], [0.8, 0.23, 0.98], [2.83, 11.02, 5.5], [7.91, 9.91, 10.51], [1.93, 3.53, 8.52], [4.14, 3.63, 4.61], [4.25, 10.71, 8.81], [0.14, 3.7, 1.31], [0.6, 7.32, 0.66], [3.86, 5.79, 3.35]], "O": [[7.42, 7.41, 3.33], [7.0, 9.37, 9.64], [2.9, 11.04, 9.02], [3.06, 9.6, 1.85], [5.46, 8.6, 2.1], [9.9, 7.18, 3.89], [0.69, 5.36, 4.02], [6.38, 10.71, 6.41], [1.73, 11.03, 6.3], [5.2, 0.47, 9.19], [4.23, 0.83, 2.46], [10.58, 10.25, 5.75], [4.01, 2.29, 4.39], [8.85, 10.51, 7.67], [5.75, 1.89, 6.63], [1.3, 0.27, 10.82], [4.0, 0.17, 6.21], [1.08, 6.46, 10.89], [8.64, 1.66, 10.79], [2.84, 6.92, 9.03], [6.64, 8.28, 7.23], [6.25, 1.6, 0.21], [4.99, 6.47, 3.65], [7.56, 10.81, 0.31], [9.71, 3.02, 6.35], [1.06, 3.33, 7.38], [8.93, 4.26, 10.94], [5.53, 7.22, 9.27], [0.26, 1.27, 4.73], [10.06, 2.86, 8.95], [7.93, 1.45, 1.94], [5.8, 8.76, 4.74], [1.35, 4.25, 1.65], [8.8, 6.29, 1.51], [10.66, 6.15, 6.23], [9.99, 8.31, 7.18], [1.6, 0.57, 2.02], [5.7, 0.65, 4.35], [5.85, 2.57, 2.93], [2.79, 10.69, 4.21], [3.33, 3.64, 8.26], [2.82, 6.34, 2.66], [4.84, 10.25, 0.14], [0.47, 6.84, 1.92], [1.43, 4.59, 9.32], [5.6, 4.08, 8.25], [7.61, 3.98, 2.13], [7.29, 3.96, 6.23], [0.29, 6.84, 8.42], [10.99, 1.01, 7.27], [10.69, 10.91, 1.14], [3.59, 1.39, 10.93], [9.26, 8.84, 1.97], [0.24, 8.58, 0.34], [11.05, 2.83, 0.28], [1.26, 8.02, 6.32], [4.6, 9.47, 8.38], [9.18, 9.4, 10.53], [10.21, 4.15, 2.05], [3.98, 7.66, 0.14], [8.37, 9.23, 5.52], [4.31, 5.09, 10.0], [1.77, 2.17, 9.34], [8.08, 2.54, 4.16], [9.2, 4.82, 4.57], [4.73, 4.15, 5.72], [3.66, 4.48, 3.67]], "P": [[5.44, 0.62, 5.84], [2.4, 1.0, 10.01], [0.13, 7.37, 6.97], [0.31, 0.43, 5.91], [7.37, 2.58, 2.76], [9.41, 9.66, 6.63]], "Si": [[5.82, 3.55, 6.74], [5.88, 7.8, 3.42], [10.09, 9.47, 0.72], [8.59, 3.57, 5.36], [4.17, 6.72, 9.95], [9.66, 2.84, 10.51], [1.44, 6.17, 9.37], [5.99, 8.63, 8.67], [1.36, 5.63, 2.56], [2.93, 11.03, 2.63], [8.88, 7.45, 2.66], [5.1, 0.65, 10.83], [10.44, 5.86, 4.63], [8.87, 4.7, 1.33], [10.76, 2.64, 7.52], [4.33, 8.99, 1.03], [6.78, 9.19, 5.93]]}}, "density": {"method": "The volume that VASP's r²SCAN+rVV10 gave after the learned potential's quench.", "known_error": "It was 4% from the measured density (root mean square) in 45 oxide glasses and dense films.", "g_per_cm3": 2.23}, "thermal_conductivity": {"method": "Calculated by the harmonic theory of Allen and Feldman, in r²SCAN+rVV10 without spin, by our plane-wave PAW DFT code. That relaxed the cell's atoms again at its volume, to 0.003 eV/Å, and found its force constants by perturbation theory, at 500 eV and Γ. They were interpolated to 4×4×4 wavevectors, with the long-ranged forces of the Born charges. A mode's diffusivity sums its couplings to the others by the heat flux, and we gave that sum's delta function a Gaussian's standard deviation of 1.7 meV, which is four spacings of the lower half of the modes. The modes have Bose–Einstein statistics, and the structure is frozen at every temperature. Anharmonicity, the long free paths of sound waves, any electrons' heat and a film's interfaces are left out.", "known_error": "It usually reads low, and it failed its check on films. For about 55 bulk oxide glasses at room temperature, it gave a median 0.8 of the measured value, and 0.65 to 1.1 for eight in ten. About a quarter of those were measured as diffusivities, which we multiplied by our own heat capacities. For 19 oxide and nitride films the median was 0.8 too, but that range was 0.5 to 1.6, and it predicted the changes between one laboratory's films no better than assuming none. In–Zn and In–Ga–Zn oxides read 0.45 to 0.75, and no oxide of Hf or Zr could be checked. Other temperatures are nearly unchecked, and the cold values can be much lower still, as Si₃N₄'s was at 100 K.", "at_300_k_w_per_m_k": 0.779, "along_x_y_and_z_at_300_k_w_per_m_k": [0.874, 0.703, 0.76], "by_temperature_w_per_m_k": {"100 K": 0.386, "150 K": 0.534, "200 K": 0.64, "250 K": 0.718, "300 K": 0.779, "400 K": 0.866, "500 K": 0.923, "600 K": 0.962}}, "dielectric_response": {"method": "Perturbation theory in r²SCAN+rVV10 by our DFT code, on a shifted 2×2×2 mesh, with the ions' part from the harmonic modes at Γ. One soft mode can dominate that part in a cell.", "known_error": "These weren't themselves checked against measurements. In 356 oxide cells both constants were a median 2% above those of a method in VASP, whose static constant erred by about 25% against measured oxides. That one was 1.6 to 1.8 times too high for five of nine films with much La or Zr, and only 0.4 to 0.6 of the four highest measured constants, those of Nb₂O₅, SrTa₂O₆, LaLuO₃ and a bismuth borate.", "electronic_dielectric_constant": 2.21, "static_dielectric_constant": 4.08, "mean_born_charges_e": {"B": 2.35, "O": -1.57, "P": 3.49, "Si": 3.3}}, "run_times": ["r²SCAN+rVV10 relaxation, perturbation theory with a field and Allen–Feldman sums in our DFT code (102 atoms): 395 s on 16 vCPUs (AMD EPYC)."]}